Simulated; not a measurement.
{"formula": "C10H16CdN2O4S4", "space_group": "P-1", "property": "Bader charges", "method": {"name": "r²SCAN+rVV10, with Bader's analysis of the density", "program": "our DFT code", "known_error": "In our tests on over 100 crystals, our DFT code's and VASP's mean charges of an element differed by 0.01 e in the median, and by about 0.3 e at most, in perchlorates, where our DFT code's match a calculation with all the electrons."}, "notes": ["Sites are numbered by element in the order of the structure's list, and are given only where an element's atoms differ by 0.05 e or more.", "A Bader charge is not an oxidation state: in a salt it's usually smaller, and in an alloy it also counts how the atoms share the space.", "Our own script averages the atoms' charges, and gives any maximum of the density on a bond between two like atoms of a non-metal or metalloid to those atoms.", "The remaining notes are on the crystal's structure and ground state.", "The gap in r²SCAN+rVV10 is typically 20 to 30% too narrow, by our tests."], "values": {"mean_charges_e": {"N": -1.42, "H": 0.07, "Cd": 1.32, "C": 0.05, "O": -1.38, "S": 1.35}, "charges_of_unlike_sites_e": {"H1": 0.07, "H2": 0.13, "H3": 0.05, "H4": 0.03, "H5": 0.11, "H6": 0.04, "H7": 0.05, "H8": 0.08, "C1": -0.17, "C2": 0.02, "C3": 0.02, "C4": -0.16, "C5": 0.56, "S1": 0.18, "S2": 2.51}, "mean_basin_volumes_Å3": {"N": 18.8, "H": 6.2, "Cd": 15.3, "C": 9.2, "O": 17.8, "S": 18.2}}, "structure": {"cell": {"a": 5.957, "b": 8.532, "c": 9.362, "alpha": 121.98, "beta": 99.22, "gamma": 93.58}, "sites": [["N", "2i", 0.3613, 0.1417, 0.1524], ["H", "2i", 0.018, 0.4406, 0.8013], ["H", "2i", 0.0156, 0.74, 0.4233], ["H", "2i", 0.3079, 0.4932, 0.3434], ["H", "2i", 0.3468, 0.4775, 0.0785], ["H", "2i", 0.4296, 0.1066, 0.7016], ["H", "2i", 0.3781, 0.4193, 0.778], ["H", "2i", 0.4388, 0.7326, 0.4727], ["H", "2i", 0.4215, 0.761, 0.0759], ["Cd", "1a", 0, 0, 0], ["C", "2i", 0.0993, 0.6773, 0.3148], ["C", "2i", 0.3315, 0.6228, 0.3466], ["C", "2i", 0.4435, 0.6007, 0.202], ["C", "2i", 0.4311, 0.7788, 0.2009], ["C", "2i", 0.4382, 0.807, 0.8038], ["O", "2i", -0.0102, 0.8138, 0.1203], ["O", "2i", 0.2145, 0.0366, 0.423], ["S", "2i", 0.1609, 0.729, 0.7355], ["S", "2i", 0.1673, 0.8497, 0.2677]], "relaxed_in": "r²SCAN+rVV10", "starting_structure": "a measured one from the Crystallography Open Database"}, "ground_state": {"method": "r²SCAN+rVV10", "program": "our DFT code", "energy_above_hull_meV_per_atom": 218, "magnetic_order": "none"}, "notes_on_the_results": {"notes": ["The remaining notes are on the crystal's structure and ground state.", "Its volume ends 8% smaller than in the measured structure from which it began. The calculation leaves out thermal and zero-point expansion."]}, "run_times": {"this_property": ["Our DFT code, r²SCAN+rVV10 single point with Bader charges (37 atoms, 112 k-points): 31 s on 16 vCPUs (AMD EPYC)."]}}